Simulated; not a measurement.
{"formula": "SrSnS2", "space_group": "P2_1/c", "property": "phonon spectrum", "method": {"name": "harmonic phonons by finite displacements in r²SCAN+rVV10", "program": "The DFT code for the forces and phonopy 4.13 for the interpolation, with our own scripts for the force constants and sums", "known_error": "In our tests of r²SCAN on insulators without moments, the highest optical frequency at Γ, without any longitudinal shift, was typically 1.3% from the measured one (91 crystals) and the entropy at 298 K 1.2% (62), with nine in ten within about 6 and 4%, but one soft polar mode was 30% too low."}, "notes": ["The force constants are from frozen waves at 8 distinct wavevectors, on a superlattice that is at least 11 Å across.", "The LO–TO splitting is from Born charges and ε∞ found by perturbation theory with r²SCAN.", "The optical frequencies at Γ are without the shift of the longitudinal modes.", "The sums over the modes are given whether or not the crystal survives to each temperature, and leave out anharmonicity and thermal expansion.", "An instability between the calculated wavevectors could be missed, as could a weak one to a uniform strain.", "The Debye temperature is that of a Debye spectrum with the same mean frequency, and can lie far from the usual one, which rests on the sound waves.", "The dispersion's lines are in the reciprocal axes of the conventional cell, and run from Γ up to the wave that doubles the primitive cell. A point with * is interpolated, which is least sure for the lowest branches, and can make a real mode imaginary. At ζ = 0 the longitudinal modes have their shift for that direction.", "Wavevectors q are in the reciprocal axes of the conventional cell.", "The values leave out spin–orbit coupling.", "The remaining notes are on the crystal's structure and ground state.", "The gap in r²SCAN+rVV10 is typically 20 to 30% too narrow, by our tests."], "values": {"has_imaginary_modes": false, "highest_frequency_cm-1": 298, "optical_frequencies_at_gamma_cm-1": [34, 39, 46, 52, 62, 68, 68, 70, 78, 81, 84, 84, 90, 91, 92, 101, 105, 114, 119, 130, 135, 185, 186, 189, 193, 200, 202, 203, 207, 207, 210, 212, 216, 218, 219, 222, 223, 231, 234, 235, 243, 244, 246, 250, 284], "highest_longitudinal_frequency_at_gamma_cm-1": 298, "frequencies_at_zone_boundary_cm-1": {"q = (0, 1/2, 0)": [22, 22, 28, 28, 49, 49, 54, 54, 72, 72, 74, 74, 83, 83, 86, 86, 97, 97, 102, 102, 113, 113, 127, 127, 187, 187, 191, 191, 201, 201, 208, 208, 214, 214, 217, 217, 220, 220, 225, 225, 236, 236, 245, 245, 247, 247, 286, 286], "q = (0, 0, 1/2)": [40, 40, 49, 49, 55, 55, 65, 65, 77, 77, 83, 83, 86, 86, 98, 98, 104, 104, 108, 108, 132, 132, 155, 155, 188, 188, 195, 195, 200, 200, 205, 205, 212, 212, 220, 220, 229, 229, 232, 232, 237, 237, 246, 246, 269, 269, 277, 277], "q = (1/2, 0, 0)": [41, 42, 44, 50, 60, 69, 74, 79, 81, 82, 85, 85, 86, 92, 97, 102, 103, 105, 108, 116, 117, 129, 139, 142, 175, 179, 180, 188, 197, 198, 203, 205, 211, 213, 215, 216, 222, 222, 235, 238, 243, 245, 247, 250, 282, 288, 290, 291], "q = (1/2, 1/2, 0)": [42, 42, 54, 54, 70, 70, 71, 71, 75, 75, 87, 87, 91, 91, 102, 102, 104, 104, 112, 112, 118, 118, 136, 136, 178, 178, 184, 184, 196, 196, 211, 211, 214, 214, 221, 221, 226, 226, 234, 234, 241, 241, 249, 249, 285, 285, 291, 291], "q = (0, 1/2, 1/2)": [44, 44, 48, 48, 62, 62, 63, 63, 79, 79, 84, 84, 89, 89, 89, 89, 105, 105, 108, 108, 140, 140, 143, 143, 192, 192, 192, 192, 203, 203, 206, 206, 218, 218, 223, 223, 225, 225, 229, 229, 243, 243, 246, 246, 270, 270, 278, 278], "q = (1/2, 0, 1/2)": [59, 59, 64, 64, 73, 73, 74, 74, 82, 82, 86, 86, 90, 90, 102, 102, 121, 121, 130, 130, 134, 134, 159, 159, 180, 180, 182, 182, 198, 198, 207, 207, 214, 214, 229, 229, 239, 239, 245, 245, 248, 248, 256, 256, 287, 287, 288, 288], "q = (1/2, 1/2, 1/2)": [61, 61, 62, 62, 72, 72, 74, 74, 83, 83, 86, 86, 95, 95, 99, 99, 121, 121, 127, 127, 143, 143, 149, 149, 181, 181, 182, 182, 206, 206, 208, 208, 217, 217, 223, 223, 242, 242, 243, 243, 248, 248, 257, 257, 287, 287, 288, 288]}, "dispersion_cm-1": {"(ζ, 0, 0)": {"ζ = 0": [0, 0, 0, 34, 39, 46, 52, 62, 68, 68, 71, 78, 81, 84, 84, 91, 91, 92, 105, 107, 114, 119, 130, 136, 185, 186, 189, 193, 202, 203, 204, 207, 211, 212, 216, 218, 218, 219, 222, 231, 234, 234, 243, 244, 245, 246, 284, 297], "ζ = 1/4*": [23, 25, 48, 52, 58, 59, 63, 69, 73, 74, 76, 79, 85, 90, 90, 92, 98, 101, 105, 111, 116, 121, 134, 137, 180, 183, 184, 191, 198, 203, 203, 206, 211, 212, 215, 218, 219, 222, 234, 234, 239, 242, 245, 246, 261, 264, 285, 297], "ζ = 1/2": [41, 42, 44, 50, 60, 69, 74, 79, 81, 82, 85, 85, 86, 92, 97, 102, 103, 105, 108, 116, 117, 129, 139, 142, 175, 179, 180, 188, 197, 198, 203, 205, 211, 213, 215, 216, 222, 222, 235, 238, 243, 245, 247, 250, 282, 288, 290, 291]}, "(0, ζ, 0)": {"ζ = 0": [0, 0, 0, 34, 42, 46, 52, 62, 68, 68, 70, 78, 81, 84, 87, 90, 91, 92, 101, 105, 114, 119, 130, 135, 185, 186, 189, 193, 200, 202, 203, 207, 210, 212, 216, 217, 219, 222, 223, 231, 234, 235, 242, 243, 246, 250, 284, 288], "ζ = 1/4*": [12, 15, 24, 34, 41, 46, 51, 61, 70, 72, 72, 76, 82, 84, 87, 88, 91, 93, 100, 108, 117, 118, 119, 135, 186, 187, 189, 193, 200, 201, 207, 208, 212, 212, 216, 219, 219, 221, 222, 231, 233, 236, 243, 244, 246, 249, 284, 287], "ζ = 1/2": [22, 22, 28, 28, 49, 49, 54, 54, 72, 72, 74, 74, 83, 83, 86, 86, 97, 97, 102, 102, 113, 113, 127, 127, 187, 187, 191, 191, 201, 201, 208, 208, 214, 214, 217, 217, 220, 220, 225, 225, 236, 236, 245, 245, 247, 247, 286, 286]}, "(0, 0, ζ)": {"ζ = 0": [0, 0, 0, 34, 39, 46, 52, 62, 68, 68, 71, 78, 81, 84, 84, 91, 92, 92, 101, 105, 114, 119, 130, 136, 186, 189, 193, 195, 202, 203, 205, 207, 211, 212, 216, 218, 219, 222, 222, 231, 234, 234, 243, 244, 246, 249, 284, 286], "ζ = 1/4*": [24, 28, 40, 44, 52, 53, 60, 61, 68, 76, 80, 83, 85, 89, 91, 95, 95, 98, 104, 105, 112, 130, 142, 142, 187, 190, 194, 196, 201, 204, 206, 207, 212, 213, 217, 218, 221, 225, 230, 230, 235, 240, 244, 244, 255, 258, 282, 283], "ζ = 1/2": [40, 40, 49, 49, 55, 55, 65, 65, 77, 77, 83, 83, 86, 86, 98, 98, 104, 104, 108, 108, 132, 132, 155, 155, 188, 188, 195, 195, 200, 200, 205, 205, 212, 212, 220, 220, 229, 229, 232, 232, 237, 237, 246, 246, 269, 269, 277, 277]}}, "density_of_states": {"bin_width_cm-1": 20, "percent_of_modes": [0, 2, 8, 11, 12, 9, 5, 2, 1, 9, 13, 11, 8, 3, 5]}, "mean_frequency_cm-1": 157, "mean_frequency_by_element_cm-1": {"Sr": 110, "Sn": 103, "S": 208}, "debye_temperature_of_the_mean_frequency_K": 302, "widest_gap_cm-1": 16, "branch_groups": [{"branches": 24, "range_cm-1": [0, 159], "kinetic_energy_percent": {"Sr": 45, "Sn": 42, "S": 13}}, {"branches": 24, "range_cm-1": [175, 298], "kinetic_energy_percent": {"S": 87}}], "zero_point_energy_meV_per_atom": 29.3, "vibrational_free_energy_meV_per_atom": {"50 K": 28, "100 K": 24, "200 K": 2, "298 K": -30, "600 K": -173, "1000 K": -421}, "vibrational_entropy_J_per_K_mol_atoms": {"50 K": 4.9, "100 K": 13.5, "200 K": 27.0, "298 K": 36.2, "600 K": 53.1, "1000 K": 65.7}, "isochoric_heat_capacity_J_per_K_mol_atoms": {"50 K": 8.5, "100 K": 16.4, "200 K": 22.0, "298 K": 23.5, "600 K": 24.6, "1000 K": 24.8}, "isochoric_specific_heat_at_298_K_J_per_g_K": 0.348, "mean_on_site_force_constant_N_per_m": {"Sr": 72, "Sn": 102, "S": 88}, "rms_displacement_along_one_axis_at_298_K_Å": {"Sr": 0.112, "Sn": 0.114, "S": 0.111}, "rms_displacement_along_one_axis_at_0_K_Å": {"Sr": 0.046, "Sn": 0.043, "S": 0.055}, "rms_displacement_by_axis_at_298_K_Å": {"Sr": {"a": 0.127, "b": 0.105, "c": 0.101}, "Sn": {"a": 0.105, "b": 0.119, "c": 0.117}, "S": {"a": 0.111, "b": 0.111, "c": 0.108}}}, "structure": {"cell": {"a": 5.94, "b": 11.751, "c": 5.986, "beta": 95.4}, "sites": [["Sr", "4e", 0.0451, 0.1226, 0.2617], ["Sn", "4e", 0.4688, 0.6265, 0.7041], ["S", "4e", 0.097, 0.1236, 0.7663], ["S", "4e", 0.4479, 0.6543, 0.1357]], "relaxed_in": "r²SCAN+rVV10", "starting_structure": "a calculated one from the Open Quantum Materials Database"}, "ground_state": {"method": "r²SCAN+rVV10", "program": "dft", "energy_above_hull_meV_per_atom": 0, "magnetic_order": "none"}, "notes_on_the_results": {"notes": ["The zone's boundary is listed only where a wave doubles the cell. The softest mode there has 40% of its kinetic energy on Sn, 36% on Sr and 23% on S, and moves the atoms mostly along a."]}, "run_times": {"this_property": ["r²SCAN+rVV10 single point, 109 runs: from 9 s (16 atoms, 64 k-points) to 38 s (32 atoms, 32 k-points) on 16 vCPUs, summing to 44 min.", "r²SCAN DFPT permittivity and Born charges with their ground state (16 atoms, 48 k-points, 256-point k-mesh for the density and further k-points of its own for the field's response): 3.2 min on 16 vCPUs (AMD EPYC).", "phonopy, phonon spectrum and thermal properties from given force constants (16 atoms): 3 s on 4 vCPUs (AMD EPYC).", "phonopy, phonon density of states from given force constants (16 atoms): 2 s on 4 vCPUs (AMD EPYC).", "phonopy, phonon dispersion from given force constants (16 atoms): 2 s on 4 vCPUs (AMD EPYC).", "Together these used 13 vCPU-hours."]}}